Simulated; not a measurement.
{"formula": "K2Cu2TeO6", "space_group": "C2/m", "property": "effective masses", "method": {"name": "r²SCAN without spin–orbit coupling or phonons, as the bare bands' conductivity masses, averaged over each edge's carriers at 300 K", "program": "The DFT code and BoltzTraP2 26.3.1"}, "notes": ["A carrier's mass is the harmonic mean over directions.", "The distance to the next band is the least at one k-point, among the states within 0.1 eV of the edge.", "The masses are averaged over magnetic domains.", "The moments are held in their order, which a real crystal may have lost at 300 K. Another order, even of nearly the same energy, can halve or double a heavy mass.", "Values are capped at 50 mₑ. A heavier mass is only rough, and the interpolation's noise can make it far too light.", "The remaining notes are on the crystal's structure and ground state.", "r²SCAN can choose the wrong magnetic order, or give one to a crystal that really has none."], "caution": "Some of these results are doubtful; see the notes after them.", "structure": {"cell": {"a": 5.837, "b": 8.731, "c": 6.706, "beta": 112.94}, "sites": [["K", "4g", 0, 0.1816, 0], ["Cu", "4h", 0, 0.3344, 0.5], ["Te", "2c", 0, 0, 0.5], ["O", "4i", 0.2533, 0, 0.3646], ["O", "8j", 0.1818, 0.1622, 0.6883]], "relaxed_in": "r²SCAN", "starting_structure": "a calculated one, made by putting other elements into a structure from the Materials Project or the Crystallography Open Database and relaxing it with the learned potential PET-OMat"}, "values": {"electron_mass_mₑ": 20, "electron_masses_by_direction_mₑ": {"along b": 10, "along a": 23, "normal to the ab plane": "over 50"}, "electron_density_of_states_mass_mₑ": 16, "effective_density_of_conduction_states_at_300_K_per_cm3": 1.6e+21, "distance_to_the_next_conduction_band_of_its_spin_eV": 0.08, "hole_mass_mₑ": 6.1, "hole_masses_by_direction_mₑ": {"along a": 2.5, "along b": 14, "normal to the ab plane": "over 50"}, "hole_density_of_states_mass_mₑ": 14, "effective_density_of_valence_states_at_300_K_per_cm3": 1.2e+21, "distance_to_the_next_valence_band_of_its_spin_eV": 0.0}, "ground_state": {"method": "r²SCAN", "program": "dft", "energy_above_hull_meV_per_atom": 16, "magnetic_order": "antiferromagnetic"}, "notes_on_the_results": {"notes": ["Electrons: 10.0 mₑ along b, 22.8 along a and 240 normal to the ab plane, with a harmonic mean of 20.3. Their density-of-states mass, with all bands and valleys, is 16.2 mₑ. At the edge's own wavevector, the next band of its spin lies 0.15 eV higher. Among the states within 0.1 eV of the edge, that vertical distance falls to about 0.08 eV.", "Holes: 2.46 mₑ along a, 13.5 along b and 140 normal to the ab plane, with a harmonic mean of 6.15. Their density-of-states mass, with all bands and valleys, is 13.5 mₑ. At the edge's own wavevector, the next band of its spin lies 0.12 eV lower. Among the states within 0.1 eV of the edge, that vertical distance falls to zero.", "The gap of these bands, 1.56 eV, is well under HSE06's, 3.87, but HSE06 can overstate the gaps of such compounds, so either may be the nearer.", "The magnetic cell is twice as large as the crystal's primitive cell. That folds the bands, so the next band can be the same one, brought from another wavevector.", "The remaining notes are on the crystal's structure and ground state.", "Without a U, the gap in r²SCAN of a compound with moments on an open d shell can be several times too narrow."], "on_the_method": {"known_error": "We have no test on magnets or on bands as narrow as its electrons' and holes', whose masses depend strongly on the functional, and whose real carriers often hop as small polarons."}}, "run_times": {"this_property": ["r²SCAN single point with band energies, 6 runs (22 atoms, 144 k-points, spin-polarised): from 16 s (bands at 1 k-point) to 3.5 min (bands at 320 k-points) on 16 vCPUs, summing to 10 min.", "BoltzTraP2, band interpolation and Boltzmann transport (22 atoms, 14 bands, 564 irreducible k-points): 9 s on 4 vCPUs (AMD EPYC).", "Together these used 2.7 vCPU-hours."]}}